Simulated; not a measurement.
{"formula": "(NH4)2PtCl6", "space_group": "Fm-3m", "property": "Bader charges", "method": {"name": "r²SCAN+rVV10, with Bader's analysis of the density", "program": "our DFT code", "known_error": "In our tests on over 100 crystals, our DFT code's and VASP's mean charges of an element differed by 0.01 e in the median, and by about 0.3 e at most, in perchlorates, where our DFT code's match a calculation with all the electrons."}, "notes": ["A Bader charge is not an oxidation state: in a salt it's usually smaller, and in an alloy it also counts how the atoms share the space.", "Our own script averages the atoms' charges, and gives any maximum of the density on a bond between two like atoms of a non-metal or metalloid to those atoms.", "The values leave out spin–orbit coupling.", "The remaining notes are on the crystal's structure and ground state.", "With spin–orbit coupling a gap in r²SCAN+rVV10 is usually too narrow, so it needn't be nearer the real one than the gap without."], "caution": "The crystal's structure or ground state is in some doubt; see the notes after the results.", "values": {"mean_charges_e": {"N": -1.13, "H": 0.49, "Pt": 1.08, "Cl": -0.46}, "mean_basin_volumes_Å3": {"N": 14.5, "H": 2.8, "Pt": 14.2, "Cl": 27.4}}, "structure": {"cell": {"a": 9.724}, "sites": [["N", "8c", 0.25, 0.25, 0.25], ["H", "32f", 0.3108, 0.3108, 0.3108], ["Pt", "4a", 0, 0, 0], ["Cl", "24e", 0.2397, 0, 0]], "relaxed_in": "r²SCAN+rVV10", "starting_structure": "a calculated one from the Open Quantum Materials Database"}, "ground_state": {"method": "r²SCAN+rVV10", "program": "our DFT code", "energy_above_hull_meV_per_atom": 5, "magnetic_order": "none"}, "notes_on_the_results": {"notes": ["The remaining notes are on the crystal's structure and ground state.", "The crystal lies 5 meV per atom above another structure of this formula, one built by analogy with a form of N₂H₈PdCl₆, in space group P2_1/c.", "In our tests on crystals of molecules, so narrow a gap in r²SCAN+rVV10 was typically 25 to 40% narrower than HSE06's."]}, "run_times": {"this_property": ["Our DFT code, r²SCAN+rVV10 single point with Bader charges (17 atoms, 6×6×6 k-mesh): 20 s on 4 vCPUs (AMD EPYC)."]}}